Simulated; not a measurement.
{"formula": "CaPbInCl5", "space_group": "C2/c", "property": "orbital make-up of the electronic states", "method": {"name": "r²SCAN+rVV10, with Löwdin's projections of the states", "program": "our DFT code", "known_error": "In our tests on 61 crystals, our DFT code and VASP agreed within 0.05 eV on a centre and 1 point on a share nine times in ten, but another choice of orbitals often changes a share by 10 to 60% of itself, and typically moves a centre by 0.1 eV, or by 0.3 for an early metal's d and 0.7 for a metal's p."}, "notes": ["Our DFT code projects the states on free atoms' orbitals, made orthogonal by Löwdin's method, and our own script averages over energy, so counts and shares are approximate.", "A shell's centre is the mean energy of the middle 80% of its filled states, over all its element's atoms, and its marks are the means around their 10% and 90% points. Its count includes its share of the bonds, so a formally empty shell has one too.", "Energies are from the valence-band top, and states are counted down to −17 eV. A shell may have gaps between its marks, so its centre is a mean and needn't be a level. Weight in a distant band can pull a mark far out, and the centre too.", "The shares of the highest filled and the lowest empty state are means over any states that are degenerate with them. Those within 0.3 eV can differ, since a flatter band nearby can outweigh that state.", "The rest of the states lies in shells that aren't named, such as most elements' outer s, or in no orbital, as between the atoms. Most metals' empty p shells aren't projected on, so their neighbours' counts and shares take in part of that weight.", "The empty d shell of Ca is projected on for the shares, and not for the counts.", "The d shell of Ca is wide enough to take in part of the neighbours' states, so its weight in the filled states can be too high.", "These states are calculated without spin–orbit coupling, which would split In 5p and Pb 6p.", "The remaining notes are on the crystal's structure and ground state.", "Without spin–orbit coupling, the gap in r²SCAN+rVV10 of a halide of Tl or Pb is typically about 10% too narrow.", "With spin–orbit coupling a gap in r²SCAN+rVV10 is usually too narrow, so it needn't be nearer the real one than the gap without."], "structure": {"cell": {"a": 10.081, "b": 11.288, "c": 9.817, "beta": 113.26}, "sites": [["Ca", "4c", 0.25, 0.25, 0], ["Pb", "4e", 0, 0.5119, 0.25], ["In", "4e", 0, 0.068, 0.25], ["Cl", "4e", 0, 0.7983, 0.25], ["Cl", "8f", 0.0367, 0.3424, 0.0717], ["Cl", "8f", 0.1983, 0.0283, 0.0768]], "relaxed_in": "r²SCAN+rVV10", "starting_structure": "a calculated one from the Alexandria database"}, "values": {"filled_shells": {"Pb 6s": {"electrons_per_atom": 2.0, "centre_eV": -6.62, "lower_mark_eV": -8.5, "upper_mark_eV": -1.1}, "Pb 6p": {"electrons_per_atom": 1.3, "centre_eV": null, "lower_mark_eV": null, "upper_mark_eV": -2.2}, "In 5s": {"electrons_per_atom": 2.0, "centre_eV": -1.88, "lower_mark_eV": -4.3, "upper_mark_eV": -0.2}, "In 5p": {"electrons_per_atom": 0.7, "centre_eV": null, "lower_mark_eV": null, "upper_mark_eV": -1.6}, "Cl 3p": {"electrons_per_atom": 5.6, "centre_eV": -2.55, "lower_mark_eV": -3.8, "upper_mark_eV": -1.5}}, "shares_within_0.3_eV_of_the_valence_band_top_percent": {"In 5s": 53, "Cl 3p": 42, "In 5p": 2, "Pb 6s": 1, "Ca 3d": 1, "the rest": 1}, "shares_within_0.3_eV_of_the_conduction_band_bottom_percent": {"Pb 6p": 39, "In 5p": 36, "Cl 3p": 7, "Ca 3d": 7, "the rest": 10}, "shares_of_the_highest_filled_state_percent": {"In 5s": 52, "Cl 3p": 45, "In 5p": 2, "the rest": 1}, "shares_of_the_lowest_empty_state_percent": {"In 5p": 67, "Pb 6p": 20, "Cl 3p": 4, "the rest": 9}}, "ground_state": {"method": "r²SCAN+rVV10", "program": "our DFT code", "energy_above_hull_meV_per_atom": 99, "magnetic_order": "none"}, "notes_on_the_results": {"notes": ["Part of Pb 6p lies far down, among the s bands, which pull its lower mark down to −14.8 eV, and can pull its centre too, which comes out at −4.94 eV, so neither is given as a value.", "Part of In 5p lies far down, among the s bands, which pull its lower mark down to −14.8 eV, and can pull its centre too, which comes out at −4.93 eV, so neither is given as a value."]}, "run_times": {"this_property": ["Our DFT code, r²SCAN+rVV10 single point with density of states, 2 runs (16 atoms, 48 k-points, 384-point k-mesh for the density of states): 81 to 84 s each on 16 vCPUs (Intel Xeon).", "Of these, the runs added for the analysis of the shells (methods run: r²SCAN+rVV10) used 22 vCPU-minutes.", "Of these, the runs added for the analysis of the band edges (methods run: r²SCAN+rVV10) used 22 vCPU-minutes.", "A calculation may also rest on runs that weren't added for it."]}}